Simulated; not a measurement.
{"formula": "RbZnScBr6", "space_group": "P312", "property": "spin–orbit splittings at the band edges", "method": {"name": "r²SCAN with spin–orbit coupling", "program": "dft", "known_error": "In our tests on 11 semiconductors with no atom heavier than tellurium, r²SCAN's split-off energies were typically 5% under the measured ones (in Carrier and Wei, arXiv:cond-mat/0403409), while its gaps are usually too narrow, and its spin splittings have had only one test against measurement (Sakano et al., arXiv:1205.3005)."}, "notes": ["The bands, and so the gap, were made self-consistent with spin–orbit coupling, with no atom moved.", "Coordinates of k are in the reciprocal axes of the conventional cell.", "The remaining notes are on the crystal's structure and ground state.", "The gap of a halide in r²SCAN+rVV10 is typically 25 to 35% too narrow, by our tests."], "values": {"r²SCAN_gap_without_the_coupling_eV": 3.37, "r²SCAN_gap_with_the_coupling_eV": 3.23, "valence_top_at": "near k = (0, 0, 0.33)", "conduction_bottom_at": "Γ", "valence_spin_splitting_meV": 14, "valence_spin_splitting_coefficient_α_eV_Å": 0.06, "conduction_spin_splitting_meV": 0, "conduction_spin_splitting_coefficient_α_eV_Å": "under 0.05"}, "structure": {"cell": {"a": 6.784, "c": 7.548}, "sites": [["Rb", "1a", 0, 0, 0], ["Zn", "1d", "1/3", "2/3", 0.5], ["Sc", "1f", "2/3", "1/3", 0.5], ["Br", "6l", 0.0038, 0.3704, 0.2994]], "relaxed_in": "r²SCAN+rVV10", "starting_structure": "a calculated one from the Alexandria database"}, "ground_state": {"method": "r²SCAN+rVV10", "program": "dft", "energy_above_hull_meV_per_atom": 52, "magnetic_order": "none"}, "notes_on_the_results": {"notes": ["Without the coupling, neither edge is a threefold level that lies clear of the other bands, so no split-off energy is given.", "Spins at the valence edge: the band's two branches lie 14 meV apart. The edge lies 0.139 Å⁻¹ from A, where time reversal makes them meet, and 6.8 meV higher than the band there. Near A they part by 2αk, with a linear coefficient α of 0.06 eV Å along [0 0 1] and next to nothing across it. The spins keep mostly to one axis, along [0 0 1]. Their component along it makes up 100% of their squared length, with each direction of k weighted by its splitting squared. Rashba's pattern makes up 0% of the spins' squared length, with the same weights.", "Spins at the conduction edge: the band's two branches lie within 1 meV of each other. Near Γ they have no splitting that is linear in k, or one with a coefficient under 0.05 eV Å. The fit gives about 0.025, which is too small to be resolved here."]}, "run_times": {"this_property": ["r²SCAN single point, 2 runs (9 atoms): 7 s (48 k-points) and 15 s (150 k-points) on 4 vCPUs (Intel Xeon).", "r²SCAN single point with band energies, 2 runs (9 atoms, 48 k-points): 13 s (bands at 10 k-points) and 15 s (bands at 33 k-points) on 4 vCPUs (Intel Xeon).", "r²SCAN+SOC single point with band energies (9 atoms, 48 k-points, with a search for the band edges over many further k-points): 14 s on 16 vCPUs (AMD EPYC).", "Together these used 7.1 vCPU-minutes."]}}